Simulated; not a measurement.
{"subject": "A step of wet etching: the Si–C bond of SiF₃–C₂H₅, attacked in water by F⁻, with 3 further water molecules", "context": "The cluster is a free molecule that stands for one site of a low-k film, as made or after a plasma, with no lattice to hold it. The etchant is met in ammonium fluoride and buffered HF. Clusters and etchants are crossed systematically, so this needn't be a workable etch, and one step's rate isn't a film's etch rate.", "cluster_smiles": "C[CH2:2][Si:1](F)(F)F", "etchant_smiles": "[F-:3]", "numbered_atoms": "1 is the centre, 2 leaves it, and 3 or an atom like it attacks. Protons on N, O, S and halogens are free to move, so the names are of the starting forms.", "total_charge": -1, "method": {"search": "A learned potential (OrbMol-v2), with a correction for the solvent that we fitted to DFT, searched at random for the complexes, intermediates and saddles, with protons passing directly or by way of the other molecules. It kept only paths on which the named etchant breaks the named bond, though a water may bind the centre too, and which leave the cluster's other bonds whole. So an attack by another of the molecules, on another bond or on a capping group may be faster. Most of that search ran on a quicker network that we taught to copy the potential, which then refined the lowest. All structures are closed shells, so no path by way of radicals, or of the solid's own electrons and holes, was searched.", "structures_and_vibrations": "B3LYP-D4 in PySCF, in a C-PCM continuum of water with SMD's radii (but at least 2 Å for metals), then converged the lowest candidates, followed each saddle downhill to both its ends by relaxations in short steps, and gave the vibrations, by differences of its forces. Its basis is def2-SVP on H to F, and def2-TZVP on heavier atoms without the main groups' f functions, with diffuse functions on N, chalcogens and halogens. Every structure, vibration and energy here is from DFT or beyond. ", "energies": "Final energies are single points by PySCF, in the def2-TZVPD basis with density fitting, in SMD's continuum of water at 25 °C, with SMD18's radii for Br and I and at least 2 Å for each metal. Elements past Kr have def2's scalar-relativistic core potentials, and there is no other relativity, no spin–orbit coupling and no counterpoise correction. The second continuum is C-PCM, with 1.2 times the van der Waals radii (1.32 Å for H, and at least 2.4 Å for metals) and no surface tensions. The values in a vacuum are on the same structures. There most ions with two or more negative charges don't bind their last electrons, which only the basis holds in. CCSD(T) is a composite estimate of its basis limit in a vacuum, with ωB97M-V's solvation energy added: Hartree–Fock in quadruple zeta, MP2's correlation extrapolated from triple and quadruple zeta (both by PySCF), and Psi4's DLPNO-CCSD(T) less its local MP2 in triple zeta, with its normal cut-offs, but for a tight one on pairs and looser ones on triples. The bases are jun-cc-pV(n+d)Z for H, B to F and Al to Cl, cc-pwCVnZ for the d block, and aug-cc-pwCVnZ less its highest diffuse shell for the heavier p block, with core potentials from Cu on. The d block's outer cores and the heavier p block's d shells are correlated, and other cores are frozen. On 14 small reactions of ours, the local approximation was 0.014 eV (0.6% of their mean size) from canonical CCSD(T) on average, and at most 0.04 eV (3%), and bound every complex a little too weakly.", "charges_and_bond_orders": "Charges, Wiberg's bond orders (both in intrinsic atomic orbitals) and frontier levels are ωB97M-V's in SMD. Atoms are numbered by their lines in that point's own structure, and angles are in degrees.", "free_energies": "A free energy adds to each method's energy the zero-point and thermal terms of a rigid rotor and harmonic oscillator, with Grimme's free-rotor entropy for soft modes, at 1 mol/L. Each state is the lowest arrangement that was found for it, with no symmetry number or entropy of conformers, so values are for one bond. Changes of conformer and of hydrogen bonds, the moves of protons away from an intermediate's centre or within the reactants' and products' complexes, and a metal's uptake of water are all taken to be fast.", "barriers_and_rates": "The barrier is the largest rise in free energy along the path, from the separate reactants, their complex, or any intermediate that is reached before that rise's top. B3LYP-D4, with estimated thermal terms, judges which minima off the path are so reached. But where such a minimum seemed deep enough to raise the barrier, and its way in lay within about 30 kJ/mol of that top, ωB97M-V at 25 °C settles it for all methods. Every method's barrier is along the path that is lowest by ωB97M-V, which needn't be its own lowest. Rates are Eyring's, with no tunnelling or recrossing. The continuum is that of pure water at 25 °C at every temperature, which is a rough stand-in for a hot or concentrated bath, and its own entropy is counted in the energy. Bringing molecules together costs a gas's entropy here, so a barrier from the separate reactants probably grows too fast with temperature, by roughly 15 kJ/mol in 100 K, and these rates give no reliable activation energy."}, "known_errors": "These calculations missed their check against measurements, in every method. On 31 measured rates of molecules in water, ωB97M-V's barriers are 13 kJ/mol (17%) off on average, which is over a hundredfold in rate. It orders 49 of 53 clearly different pairs of molecules' rates rightly, but its differences are about as far off as the measured ones are large. Against 19 etch rates of Si, Ge and their compounds, each taken as one site's barrier, it's 27 kJ/mol (30%) off, and orders only 16 of 21 clear pairs rightly, so it doesn't predict selectivities. Its 22 activation energies are 30 kJ/mol (51%) too low on average. No molecule tested an oxidation, fluoride's attack on Si, or any bond of Si or Ge but Si–O, and nothing tested HfO₂, ZrO₂, a low-k film or any III–V compound but AlN. In our own tests, three new searches in place of the one, with an earlier and less thorough way of following them up, moved 102 barriers by 4 kJ/mol (6%) on average, 13 of them by over 10, and by at most 26. Converging and vibrating the structures again in a triple-zeta basis on every atom moved 21 smaller cases' barriers by 1.2 kJ/mol (1.4%) on average, and by at most 4. The forces leave out the grid's response. Adding it, on a finer grid, moved 34 structures' free energies by 0.3 kJ/mol on average (0.4% of a typical barrier), and by at most 3.", "separate_reactants": {"about": "The zero of every level is the cluster alone at 1 mol/L, and the etchant together with its waters at 1 mol/L, each in the continuum.", "cluster": {"centre": "Si3", "centre's_charge": 2.03, "centre's_neighbours": [{"atoms": "Si3–C2", "group": "CH₂(C), which leaves", "length_ang": 1.823, "bond_order": 0.83, "charge": -0.77}, {"atoms": "Si3–F4", "group": "F", "length_ang": 1.6, "bond_order": 0.65, "charge": -0.57, "hydrogen_bonds_accepted": 0, "angle_from_the_leaving_atom": 113}, {"atoms": "Si3–F5", "group": "F", "length_ang": 1.6, "bond_order": 0.65, "charge": -0.57, "hydrogen_bonds_accepted": 0, "angle_from_the_leaving_atom": 114}, {"atoms": "Si3–F6", "group": "F", "length_ang": 1.599, "bond_order": 0.66, "charge": -0.57, "hydrogen_bonds_accepted": 0, "angle_from_the_leaving_atom": 113}], "highest_filled_eV": -11.479, "lowest_empty_eV": 0.902}, "etchant_with_its_waters": {"molecules": "F⁻ + 3 H₂O", "highest_filled_eV": -11.043, "imaginary_modes_counted_as_real_per_cm": ["44i"]}}, "mechanism": "associative: the centre takes a new group, and the bond breaks afterwards", "lowest_path_found": [{"point": "the reactants' complex", "molecules": "SiC₂H₅F₃ + F⁻ + 3 H₂O", "free_energy_at_25_C_kJ_per_mol": {"ωB97M-V": 35.5, "PBE0-D3(BJ)": 37.7, "r²SCAN-D4": 33.6, "LC-ωPBE-D3(BJ)": 39.9, "CCSD(T)": 38.3, "ωB97M-V in C-PCM": 39.3}, "energy_without_thermal_terms_by_ωB97M-V_kJ_per_mol": -20.8, "centre": "Si3", "centre's_charge": 2.01, "centre's_neighbours": [{"atoms": "Si3–C2", "group": "CH₂(C), which leaves", "length_ang": 1.826, "bond_order": 0.83, "charge": -0.76}, {"atoms": "Si3–F4", "group": "F", "length_ang": 1.598, "bond_order": 0.66, "charge": -0.57, "hydrogen_bonds_accepted": 0, "angle_from_the_leaving_atom": 116}, {"atoms": "Si3–F5", "group": "F", "length_ang": 1.603, "bond_order": 0.65, "charge": -0.57, "hydrogen_bonds_accepted": 0, "angle_from_the_leaving_atom": 116}, {"atoms": "Si3–F6", "group": "F", "length_ang": 1.608, "bond_order": 0.64, "charge": -0.58, "hydrogen_bonds_accepted": 0, "angle_from_the_leaving_atom": 111}], "imaginary_modes_counted_as_real_per_cm": ["25i"]}, {"point": "saddle 1", "what": "Between the two ends of its descents, Si3–F7 forms and Si3–O8 forms.", "unstable_mode_per_cm": "93i", "that_mode_mostly_changes": ["Si3–F7"], "free_energy_at_25_C_kJ_per_mol": {"ωB97M-V": 87.0, "PBE0-D3(BJ)": 98.3, "r²SCAN-D4": 85.7, "LC-ωPBE-D3(BJ)": 94.2, "CCSD(T)": 96.3, "ωB97M-V in C-PCM": 93.6}, "energy_without_thermal_terms_by_ωB97M-V_kJ_per_mol": 22.6, "centre": "Si3", "centre's_charge": 1.92, "centre's_neighbours": [{"atoms": "Si3–C2", "group": "CH₂(C), which leaves", "length_ang": 1.862, "bond_order": 0.77, "charge": -0.74}, {"atoms": "Si3–F4", "group": "F", "length_ang": 1.638, "bond_order": 0.59, "charge": -0.59, "hydrogen_bonds_accepted": 0, "angle_from_the_leaving_atom": 108}, {"atoms": "Si3–F5", "group": "F", "length_ang": 1.636, "bond_order": 0.59, "charge": -0.6, "hydrogen_bonds_accepted": 0, "angle_from_the_leaving_atom": 107}, {"atoms": "Si3–F6", "group": "F", "length_ang": 1.656, "bond_order": 0.58, "charge": -0.61, "hydrogen_bonds_accepted": 0, "angle_from_the_leaving_atom": 104}, {"atoms": "Si3–F7", "group": "F", "length_ang": 2.765, "bond_order": 0.09, "charge": -0.71, "hydrogen_bonds_accepted": 2, "angle_from_the_leaving_atom": 174}, {"atoms": "Si3–O8", "group": "OH₂", "length_ang": 2.041, "bond_order": 0.31, "charge": -0.68, "hydrogen_bonds_accepted": 0, "angle_from_the_leaving_atom": 94}]}, {"point": "intermediate 1", "what": "an adduct", "molecules": "SiC₂H₇OF₄⁻ + 2 H₂O", "free_energy_at_25_C_kJ_per_mol": {"ωB97M-V": 20.8, "PBE0-D3(BJ)": 35.6, "r²SCAN-D4": 21.5, "LC-ωPBE-D3(BJ)": 32.1, "CCSD(T)": 29.5, "ωB97M-V in C-PCM": 15.2}, "energy_without_thermal_terms_by_ωB97M-V_kJ_per_mol": -56.7, "centre": "Si3", "centre's_charge": 1.89, "centre's_neighbours": [{"atoms": "Si3–C2", "group": "CH₂(C), which leaves", "length_ang": 1.899, "bond_order": 0.71, "charge": -0.72}, {"atoms": "Si3–F4", "group": "F", "length_ang": 1.704, "bond_order": 0.51, "charge": -0.65, "hydrogen_bonds_accepted": 0, "angle_from_the_leaving_atom": 100}, {"atoms": "Si3–F5", "group": "F", "length_ang": 1.707, "bond_order": 0.5, "charge": -0.66, "hydrogen_bonds_accepted": 0, "angle_from_the_leaving_atom": 97}, {"atoms": "Si3–F6", "group": "F", "length_ang": 1.703, "bond_order": 0.51, "charge": -0.65, "hydrogen_bonds_accepted": 0, "angle_from_the_leaving_atom": 97}, {"atoms": "Si3–F7", "group": "F", "length_ang": 1.746, "bond_order": 0.46, "charge": -0.62, "hydrogen_bonds_accepted": 1, "angle_from_the_leaving_atom": 96}, {"atoms": "Si3–O10", "group": "OH₂", "length_ang": 2.094, "bond_order": 0.3, "charge": -0.7, "hydrogen_bonds_accepted": 0, "angle_from_the_leaving_atom": 178}]}, {"point": "saddle 2", "what": "Between the two ends of its descents, Si3–C2 breaks and H18 moves from O9 to C2.", "unstable_mode_per_cm": "1502i", "that_mode_mostly_changes": ["C2–H18", "O9–H18"], "free_energy_at_25_C_kJ_per_mol": {"ωB97M-V": 122.7, "PBE0-D3(BJ)": 126.5, "r²SCAN-D4": 107.1, "LC-ωPBE-D3(BJ)": 129.6, "CCSD(T)": 133.8, "ωB97M-V in C-PCM": 117.1}, "energy_without_thermal_terms_by_ωB97M-V_kJ_per_mol": 53.9, "centre": "Si3", "centre's_charge": 1.96, "centre's_neighbours": [{"atoms": "Si3–C2", "group": "CH₂(C), which leaves", "length_ang": 2.171, "bond_order": 0.36, "charge": -0.71}, {"atoms": "Si3–F4", "group": "F", "length_ang": 1.699, "bond_order": 0.52, "charge": -0.6, "hydrogen_bonds_accepted": 1, "angle_from_the_leaving_atom": 173}, {"atoms": "Si3–F5", "group": "F", "length_ang": 1.678, "bond_order": 0.54, "charge": -0.63, "hydrogen_bonds_accepted": 0, "angle_from_the_leaving_atom": 92}, {"atoms": "Si3–F6", "group": "F", "length_ang": 1.683, "bond_order": 0.52, "charge": -0.64, "hydrogen_bonds_accepted": 0, "angle_from_the_leaving_atom": 91}, {"atoms": "Si3–F7", "group": "F", "length_ang": 1.696, "bond_order": 0.51, "charge": -0.65, "hydrogen_bonds_accepted": 0, "angle_from_the_leaving_atom": 88}, {"atoms": "Si3–O9", "group": "OH₂", "length_ang": 1.842, "bond_order": 0.43, "charge": -0.84, "hydrogen_bonds_accepted": 0, "angle_from_the_leaving_atom": 80}], "other_changing_bonds": [{"atoms": "C2–H18", "length_ang": 1.412, "bond_order": 0.35}, {"atoms": "O9–H18", "length_ang": 1.229, "bond_order": 0.39}]}, {"point": "the products' complex", "molecules": "SiHOF₄⁻ + C₂H₆ + 2 H₂O", "free_energy_at_25_C_kJ_per_mol": {"ωB97M-V": -109.8, "PBE0-D3(BJ)": -97.7, "r²SCAN-D4": -113.1, "LC-ωPBE-D3(BJ)": -98.9, "CCSD(T)": -110.5, "ωB97M-V in C-PCM": -114.9}, "energy_without_thermal_terms_by_ωB97M-V_kJ_per_mol": -177.3, "centre": "Si3", "centre's_charge": 2.04, "centre's_neighbours": [{"atoms": "Si3–C2", "group": "CH₃(C), which leaves", "length_ang": 4.208, "bond_order": 0, "charge": -0.47}, {"atoms": "Si3–F4", "group": "F", "length_ang": 1.69, "bond_order": 0.52, "charge": -0.65, "hydrogen_bonds_accepted": 0}, {"atoms": "Si3–F5", "group": "F", "length_ang": 1.641, "bond_order": 0.59, "charge": -0.61, "hydrogen_bonds_accepted": 0}, {"atoms": "Si3–F6", "group": "F", "length_ang": 1.64, "bond_order": 0.58, "charge": -0.61, "hydrogen_bonds_accepted": 0}, {"atoms": "Si3–F7", "group": "F", "length_ang": 1.726, "bond_order": 0.48, "charge": -0.62, "hydrogen_bonds_accepted": 1}, {"atoms": "Si3–O8", "group": "OH", "length_ang": 1.645, "bond_order": 0.75, "charge": -0.94, "hydrogen_bonds_accepted": 0}]}], "barrier": {"at_25_C_kJ_per_mol": {"ωB97M-V": 126.6, "PBE0-D3(BJ)": 126.5, "r²SCAN-D4": 110.8, "LC-ωPBE-D3(BJ)": 129.6, "CCSD(T)": 135.2, "ωB97M-V in C-PCM": 124.4}, "range_over_the_methods_kJ_per_mol": 24.4, "that_range_as_percent_of_ωB97M-V's_barrier": 19, "by_ωB97M-V_it_runs": "from intermediate 3, a side well that is reached more easily than that top, to saddle 2", "its_parts_by_ωB97M-V_kJ_per_mol": {"energy_in_a_vacuum": 136.2, "the_continuum": -10.4, "zero_point_energy": -7.3, "thermal_enthalpy": -5.4, "minus_T_times_entropy": 13.6}, "the_same_rise_by_the_structures'_B3LYP-D4_kJ_per_mol": 140.5}, "rates": [{"celsius": 25, "barrier_by_ωB97M-V_kJ_per_mol": 126.6, "log10_of_the_rate_per_second_with_1_mol_per_L_of_etchant": {"ωB97M-V": -9.4, "PBE0-D3(BJ)": -9.4, "r²SCAN-D4": -6.6, "LC-ωPBE-D3(BJ)": -9.9, "CCSD(T)": -10.9, "ωB97M-V in C-PCM": -9.0}, "log10_of_the_dilute_rate_constant_from_the_separate_reactants_by_ωB97M-V_L_per_mol_s": -8.7}, {"celsius": 80, "barrier_by_ωB97M-V_kJ_per_mol": 135.0, "log10_of_the_rate_per_second_with_1_mol_per_L_of_etchant": {"ωB97M-V": -7.1, "PBE0-D3(BJ)": -7.6, "r²SCAN-D4": -4.8, "LC-ωPBE-D3(BJ)": -8.1, "CCSD(T)": -8.7, "ωB97M-V in C-PCM": -6.3}}], "other_minima": [{"point": "intermediate 3", "what": "an adduct", "molecules": "SiC₂H₅F₄⁻ + 3 H₂O", "free_energy_at_25_C_kJ_per_mol": {"ωB97M-V": -3.8, "PBE0-D3(BJ)": 5.2, "r²SCAN-D4": -3.6, "LC-ωPBE-D3(BJ)": 4.7, "CCSD(T)": -1.4, "ωB97M-V in C-PCM": -7.2}, "energy_without_thermal_terms_by_ωB97M-V_kJ_per_mol": -71.8, "centre": "Si3", "centre's_charge": 1.93, "centre's_neighbours": [{"atoms": "Si3–C2", "group": "CH₂(C), which leaves", "length_ang": 1.868, "bond_order": 0.78, "charge": -0.74}, {"atoms": "Si3–F4", "group": "F", "length_ang": 1.735, "bond_order": 0.48, "charge": -0.63, "hydrogen_bonds_accepted": 1, "angle_from_the_leaving_atom": 92}, {"atoms": "Si3–F5", "group": "F", "length_ang": 1.649, "bond_order": 0.59, "charge": -0.6, "hydrogen_bonds_accepted": 0, "angle_from_the_leaving_atom": 121}, {"atoms": "Si3–F6", "group": "F", "length_ang": 1.734, "bond_order": 0.48, "charge": -0.62, "hydrogen_bonds_accepted": 1, "angle_from_the_leaving_atom": 97}, {"atoms": "Si3–F7", "group": "F", "length_ang": 1.649, "bond_order": 0.59, "charge": -0.6, "hydrogen_bonds_accepted": 0, "angle_from_the_leaving_atom": 121}]}], "net_reaction": {"about": "That bond's reaction with the neutral reagent, between separate molecules in the continuum with no explicit water, each at 1 mol/L but for water, which is pure. Against the NBS tables (Wagman et al., J. Phys. Chem. Ref. Data 11, Suppl. 2, 1982), ωB97M-V in SMD hydrates a lone HF 14 kJ/mol (43%) too weakly, and a water 4 kJ/mol (16%) too strongly, which by itself makes the side with HF too high.", "smiles": "CC[Si](F)(F)F + F >> CC + F[Si](F)(F)F", "free_energy_at_25_C_kJ_per_mol": {"ωB97M-V": -101.2, "PBE0-D3(BJ)": -95.3, "r²SCAN-D4": -109.9, "LC-ωPBE-D3(BJ)": -93.6, "CCSD(T)": -107.6, "ωB97M-V in C-PCM": -106.2}, "energy_without_thermal_terms_by_ωB97M-V_kJ_per_mol": -98.8}, "other_saddles_or_held_points": {"about": "These are the structures' own B3LYP-D4 energies, with no thermal terms, above the reactants' complex. None is on the paths above.", "list": [{"between": ["the reactants' complex", "intermediate 3"], "is_a_saddle": false, "energy_kJ_per_mol": -2.1, "changing_bonds_ang": ["Si–F 3.28"]}, {"between": ["the products' complex", "intermediate 3"], "is_a_saddle": true, "energy_kJ_per_mol": 102.6, "changing_bonds_ang": ["C–Si 2.14", "C–H 1.42", "Si–O 1.91", "O–H 1.22"]}]}, "starts_in_the_search": 8254, "series": ["SiF₃ bound to an organic group, in which what changes is the group that leaves", "SiF₃–C₂H₅ with each etchant"], "structures_ang": {"the separate cluster": ["C 1.249 0.736 0.017", "C -0.273 0.627 -0.190", "Si -0.954 -1.040 0.101", "F -0.321 -2.160 -0.850", "F -0.717 -1.578 1.589", "F -2.534 -1.128 -0.132", "H 1.799 0.067 -0.662", "H 1.586 1.765 -0.180", "H 1.536 0.480 1.049", "H -0.554 0.911 -1.220", "H -0.815 1.319 0.478"], "the reactants' complex": ["C -0.942 1.003 1.398", "C -0.465 -0.461 1.428", "Si 1.347 -0.642 1.555", "F 1.888 -2.143 1.632", "F 2.203 0.114 0.431", "F 1.887 0.020 2.918", "F -0.270 -0.090 -2.501", "O -2.719 0.107 -1.691", "O 1.161 1.957 -1.805", "O 0.838 -2.046 -1.208", "H -2.042 1.042 1.349", "H -0.629 1.554 2.297", "H -0.549 1.535 0.519", "H -0.803 -1.007 0.535", "H -0.888 -0.992 2.300", "H -2.679 0.562 -0.838", "H -1.767 0.041 -1.989", "H 1.634 1.644 -1.020", "H 0.605 1.175 -2.079", "H 0.429 -1.296 -1.726", "H 1.758 -2.076 -1.505"], "saddle 1": ["C -1.096 2.263 -1.498", "C 0.352 1.920 -1.116", "Si 0.542 0.677 0.257", "F -0.943 0.365 0.874", "F 2.023 0.006 0.080", "F 0.996 1.578 1.571", "F 0.787 -1.366 2.103", "O 0.027 -0.919 -0.906", "O -1.645 -1.930 2.623", "O 1.797 -3.306 0.794", "H -1.130 2.987 -2.328", "H -1.644 2.705 -0.651", "H -1.653 1.367 -1.817", "H 0.889 2.835 -0.813", "H 0.892 1.534 -1.998", "H -0.879 -0.926 -1.258", "H 0.621 -1.121 -1.649", "H -0.686 -1.700 2.418", "H -2.146 -1.257 2.140", "H 1.397 -2.527 1.292", "H 1.500 -3.188 -0.120"], "intermediate 1": ["C -0.702 -0.480 -3.196", "C 0.196 -0.777 -1.987", "Si 0.198 0.491 -0.573", "F -1.046 1.536 -1.091", "F 1.350 1.556 -1.246", "F 1.418 -0.250 0.355", "F -0.991 -0.323 0.413", "O 0.681 0.815 3.461", "O -0.613 -1.497 2.787", "O 0.238 1.851 1.018", "H -1.766 -0.428 -2.910", "H -0.614 -1.252 -3.981", "H -0.450 0.487 -3.662", "H 1.240 -0.885 -2.332", "H -0.073 -1.763 -1.567", "H 0.286 -0.084 3.336", "H 1.627 0.659 3.605", "H -0.737 -1.155 1.872", "H 0.417 1.462 1.920", "H -0.612 2.314 1.089", "H -0.046 -2.277 2.691"], "saddle 2": ["C 0.498 -1.652 2.659", "C -0.204 -1.424 1.319", "Si 0.904 -0.289 -0.162", "F 1.619 0.729 -1.319", "F 1.855 -1.617 -0.544", "F 2.010 0.203 1.007", "F -0.270 -0.758 -1.292", "O -0.035 1.883 -3.183", "O -0.235 1.015 0.468", "O -2.084 1.953 -1.342", "H 1.552 -1.937 2.519", "H 0.490 -0.741 3.279", "H 0.016 -2.452 3.247", "H -0.169 -2.323 0.687", "H -1.296 -1.308 1.491", "H 0.329 2.750 -3.416", "H 0.622 1.485 -2.574", "H -0.446 -0.069 1.006", "H -0.965 1.274 -0.152", "H -2.755 1.307 -1.609", "H -1.434 1.970 -2.087"], "the products' complex": ["C 0.477 -2.177 0.818", "C 1.048 -0.969 1.558", "Si -2.073 1.451 0.104", "F -2.674 2.049 1.566", "F -3.220 2.300 -0.705", "F -2.489 -0.067 0.566", "F -1.572 0.794 -1.411", "O -0.591 2.093 0.417", "O 0.571 -0.575 -2.367", "O 1.591 1.743 -1.247", "H 0.118 -2.949 1.518", "H 1.236 -2.648 0.170", "H -0.374 -1.891 0.179", "H 1.891 -1.256 2.208", "H 0.286 -0.490 2.194", "H 1.416 -0.205 0.855", "H -0.277 -0.228 -2.018", "H 2.352 1.578 -0.669", "H 0.752 -1.365 -1.834", "H 1.398 0.872 -1.667", "H 0.135 1.940 -0.233"], "saddle 3": ["C -1.646 -0.685 0.170", "C -0.537 -1.664 -0.233", "Si 0.707 -1.242 -1.506", "F 1.777 -0.106 -1.136", "F 0.193 -1.019 -3.003", "F 1.655 -2.538 -1.668", "F -0.224 3.069 0.121", "O 2.124 0.024 1.932", "O 0.157 2.054 2.454", "O -0.474 1.469 -1.845", "H -2.280 -0.416 -0.687", "H -2.290 -1.148 0.934", "H -1.234 0.242 0.591", "H 0.069 -1.946 0.649", "H -0.973 -2.614 -0.595", "H 1.689 -0.839 2.012", "H 2.281 0.124 0.980", "H 0.822 1.352 2.310", "H 0.006 2.448 1.543", "H -0.398 2.096 -1.058", "H -1.425 1.339 -1.965"], "intermediate 2": ["C -1.409 -0.972 0.537", "C -0.462 -1.837 -0.317", "Si 0.488 -0.831 -1.583", "F 1.871 -0.626 -0.524", "F -0.772 -0.924 -2.772", "F 1.493 -1.613 -2.634", "F -1.713 2.916 1.336", "O 1.843 0.435 1.956", "O 0.528 2.404 0.568", "O 0.408 0.857 -1.653", "H -2.136 -0.428 -0.088", "H -1.982 -1.585 1.251", "H -0.854 -0.220 1.120", "H 0.245 -2.367 0.341", "H -1.046 -2.609 -0.845", "H 1.229 -0.073 2.508", "H 1.876 -0.053 1.102", "H 0.980 1.790 1.199", "H -0.777 2.686 1.015", "H 0.480 1.876 -0.272", "H -0.292 1.173 -2.244"], "saddle 4": ["C 1.892 1.051 1.043", "C 1.031 1.473 -0.151", "Si 0.163 0.227 -1.594", "F 1.153 0.157 -2.896", "F -0.577 1.633 -2.129", "F 0.940 -1.020 -0.822", "F -1.199 0.758 0.868", "O -1.796 -2.907 -0.161", "O -1.032 -1.517 2.158", "O -1.205 -0.698 -1.796", "H 2.265 0.025 0.926", "H 2.758 1.723 1.147", "H 1.313 1.099 1.978", "H 0.680 2.515 -0.082", "H 1.684 1.517 -1.046", "H -1.560 -2.518 0.710", "H -1.608 -2.177 -0.788", "H -1.107 -0.630 1.715", "H -0.134 1.012 0.189", "H -1.684 -1.499 2.874", "H -1.976 -0.224 -2.142"], "intermediate 3": ["C 1.263 -1.349 -2.836", "C 0.031 -1.553 -1.949", "Si -0.204 -0.485 -0.434", "F -1.691 -1.278 -0.021", "F -1.052 0.927 -0.502", "F 1.237 0.459 -0.630", "F 0.382 -0.952 1.034", "O 1.442 2.300 1.376", "O -2.715 -0.087 2.320", "O -0.699 1.730 3.041", "H 1.260 -2.053 -3.685", "H 1.300 -0.330 -3.252", "H 2.198 -1.508 -2.278", "H -0.892 -1.435 -2.544", "H -0.009 -2.596 -1.586", "H 1.354 3.185 0.992", "H 1.423 1.688 0.609", "H -1.984 0.534 2.536", "H -2.415 -0.545 1.512", "H 0.057 1.921 2.435", "H -0.285 1.426 3.863"]}, "run_times": ["search by a learned potential (OrbMol-v2) plus a model of solvation, 3 runs (10 to 21 atoms): 17 to 1,000 s each on 16 vCPUs (AMD EPYC, Intel Xeon).", "convergence of saddles, with the descents to their ends, by B3LYP-D4 in C-PCM water, in PySCF, 6 runs (21 atoms): 438 to 653 s each on 8 vCPUs (AMD EPYC, Intel Xeon).", "relaxation of the lowest candidates by B3LYP-D4 in C-PCM water, in PySCF, 5 runs (21 atoms): 212 to 456 s each on 8 vCPUs (AMD EPYC, Intel Xeon).", "vibrations by B3LYP-D4 in C-PCM water, in PySCF, 9 runs (21 atoms): 298 to 443 s each on 16 vCPUs (AMD EPYC, Intel Xeon).", "def2-TZVPD single points in PySCF, in four functionals in SMD water, and in ωB97M-V also in C-PCM and a vacuum, 15 runs (2 to 21 atoms): 11 to 594 s each on 4 vCPUs (AMD EPYC, Intel Xeon).", "relaxation of the lowest candidates by B3LYP-D4 in C-PCM water, in PySCF, 5 runs (2 to 11 atoms): 12 to 149 s each on 4 vCPUs (AMD EPYC, Intel Xeon).", "vibrations by B3LYP-D4 in C-PCM water, in PySCF, 5 runs (2 to 11 atoms): 7 to 127 s each on 4 vCPUs (AMD EPYC, Intel Xeon).", "search by a learned potential (OrbMol-v2) plus a model of solvation, 3 runs (2 to 8 atoms): 11 to 22 s each on 4 vCPUs (AMD EPYC, Intel Xeon)."]}